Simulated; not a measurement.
{"formula": "Ca2Ir2InSn3", "space_group": "Cm", "property": "surface energy and work function", "of": {"face": "(1 0 0)", "terminations": ["Ca, with InSn at 0.82 Å beneath it as cut", "Ca, with 2 Sn at 0.86 Å beneath it as cut"]}, "method": {"name": "r²SCAN on a slab", "program": "dft", "known_error": "In our r²SCAN tests, work functions were 0.2 eV too low on average and up to 0.7 (37 faces of 16 crystals), and five elements' mean surface energies within 21% of measurement; compounds' are untested."}, "notes": ["The surface stress is rough: in our test on one face of a metal, it went from 0.8 to 1.9 N/m with the mesh and the thickness.", "The cut breaks 18.2 Ca–Sn (3.50 to 3.56 Å), 6.1 Ca–In (3.49 Å), 6.1 Ca–Ir (3.01 to 3.03 Å), 3.0 In–Sn (3.24 Å) and 3.0 Sn–Sn (3.22 Å) bonds per nm², for the two new faces together.", "The slab's two sides differ, so its energy and stress are their means, and any pair of numbers is in the order of the terminations.", "The slab is bare and stoichiometric. A learned potential (PET-OMat) chose its cut and starting positions, from which r²SCAN relaxed it, with its middle held. A reconstruction may have been missed, and no other thickness was tried.", "The values leave out spin–orbit coupling."], "values": {"mean_surface_energy_J_per_m2": 0.79, "work_function_eV": [3.07, 3.01], "mean_tensile_surface_stress_averaged_over_directions_N_per_m": 0.3, "outer_atoms_move_out_from_slab_middle_A": [{"Ca": -0.23}, {"Ca": -0.24}]}, "structure": {"cell": {"a": 10.799, "b": 4.354, "c": 7.58, "beta": 90.33}, "sites": [["Ca", "2a", 0, 0, 0], ["Ca", "2a", 0.1354, 0, 0.5013], ["Ir", "2a", 0.279, 0, 0.9974], ["Ir", "2a", 0.8549, 0, 0.5085], ["In", "2a", 0.4257, 0, 0.2985], ["Sn", "2a", 0.4218, 0, 0.7012], ["Sn", "2a", 0.7116, 0, 0.8014], ["Sn", "2a", 0.7183, 0, 0.2058]], "relaxed_in": "r²SCAN", "starting_structure": "a calculated one from the Open Quantum Materials Database", "slab": {"atoms": 24, "thickness_A": 16.2, "surface_cell": {"a": 4.35, "b": 7.58, "gamma": 90.0}}}, "ground_state": {"method": "r²SCAN", "program": "dft", "energy_above_hull_meV_per_atom": 0, "magnetic_order": "none"}, "run_times": {"this_property": ["The learned potential PET-OMat, first guess at the structure, which DFT may not use (8 atoms): 10 s on 4 vCPUs (Intel Xeon).", "The learned potential PET-OMat, screening and relaxations of candidate slabs, 3 runs (at most 112 atoms): from 31 s (1 face) to 1.9 min (14 faces) on 16 vCPUs (Intel Xeon), summing to 3.1 min.", "r²SCAN relaxation in a fixed cell, 4 runs (cell with vacuum, 5 steps): from 26 s (16 atoms, 81 k-points) to 2.0 min (40 atoms, 20 k-points) on 16 vCPUs, summing to 5.4 min.", "r²SCAN single point, 7 runs: from 21 s (8 atoms, 1,521 k-points) to 2.6 min (40 atoms, 48 k-points, cell with vacuum) on 16 vCPUs, summing to 6.9 min.", "Together these used 4.1 vCPU-hours.", "These runs were for 4 cuts of its faces together."]}}